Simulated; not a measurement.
{"formula": "RuO3", "space_group": "P6_322", "property": "plasma frequency and Fermi velocity", "method": {"name": "r²SCAN", "program": "The DFT code and BoltzTraP2 26.3.1", "known_error": "In our tests on 28 metals, its plasma frequencies missed the measured ones by 13% in the median and were mostly too high, most of all in the magnets Fe and FeSn, at 1.7 and 2.6 times the measured."}, "notes": ["BoltzTraP2 interpolated the bands from 1280 irreducible k-points. The sums over the Fermi surface are at 300 K, without spin–orbit coupling. The plasma frequency is Drude's, unscreened. All electrons are taken to have one mean free path λ, which isn't calculated. Correlations that make electrons heavier are left out."], "values": {"plasma_frequency_eV": 2.43, "rms_fermi_velocity_1e5_m_per_s": 2.75, "resistivity_times_mean_free_path_1e-16_ohm_m2": 24.3, "lowest_plasma_frequency_eV": 1.96, "highest_plasma_frequency_eV": 3.17, "resistivity_times_mean_free_path_along_best_axis_1e-16_ohm_m2": 15.2, "resistivity_times_mean_free_path_along_worst_axis_1e-16_ohm_m2": 34.8}, "structure": {"cell": {"a": 4.721, "c": 4.34}, "sites": [["Ru", "2c", "1/3", "2/3", 0.25], ["O", "6g", 0.35, 0, 0]], "relaxed_in": "r²SCAN", "starting_structure": "a calculated one from the Alexandria database"}, "ground_state": {"method": "r²SCAN", "program": "dft", "energy_above_hull_meV_per_atom": 79, "magnetic_order": "none"}, "notes_on_the_results": {"notes": ["The plasma frequency is 1.96 eV in the ab plane and 3.17 along c, with a root mean square of 2.43. On their own k-mesh, these sums have 0.31 states per eV and atom at the Fermi level.", "The resistivity times λ is 34.8 × 10⁻¹⁶ Ω m² in the ab plane and 15.2 along c, with a harmonic mean of 24.3."]}, "run_times": {"this_property": ["r²SCAN single point with band energies, 2 runs (8 atoms, 9×9×9 k-mesh): 10 s (bands at 84 k-points) and 13 s (bands at 192 k-points) on 4 vCPUs (AMD EPYC).", "r²SCAN single point with band energies, 5 runs (8 atoms, 9×9×9 k-mesh): from 8 s (bands at 320 k-points) to 20 s (bands at 1,280 k-points) on 16 vCPUs (AMD EPYC), summing to 59 s.", "BoltzTraP2, band interpolation and Boltzmann transport, 4 runs (8 atoms, 5 bands): from 4 s (84 irreducible k-points) to 18 s (1,280 irreducible k-points) on 4 vCPUs (AMD EPYC), summing to 31 s.", "Together these used 19 vCPU-minutes."]}}